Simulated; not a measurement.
{"formula": "C19H15N3O2", "space_group": "P-1", "property": "electric field gradients and quadrupole couplings", "method": {"name": "r²SCAN+rVV10", "program": "dft", "known_error": "In our tests on 74 crystals, 83 quadrupole couplings of various elements lay typically 10% from the measured ones, and within 25% four times in five, though small ones can be far off."}, "notes": ["The gradients are for atoms at rest. Vzz is the tensor's principal value of largest size. A coupling is the size of eQVzz/h, for the isotope's tabulated quadrupole moment Q (Stone, IAEA, INDC(NDS)-0833, 2021). A site's number counts its element's sites in the structure's order.", "Our tests had no ²H, and no ¹⁴N in a molecule. Where water or a CH₃, NH₃ or NH₄ group turns, a measured coupling is an average, and can be far smaller.", "The remaining notes are on the crystal's structure and ground state.", "In a crystal of molecules, the gap in r²SCAN+rVV10 was typically 35 to 45% narrower than by G₀W₀ in our tests."], "caution": "Some of these results are doubtful; see the notes after them.", "values": {"sites": {"C1": {"Vzz_1e21_V_per_m2": 5.14, "asymmetry": 0.07}, "C2": {"Vzz_1e21_V_per_m2": 5.22, "asymmetry": 0.13}, "C3": {"Vzz_1e21_V_per_m2": 2.94, "asymmetry": 0.35}, "C4": {"Vzz_1e21_V_per_m2": 2.86, "asymmetry": 0.25}, "C5": {"Vzz_1e21_V_per_m2": 3.01, "asymmetry": 0.17}, "C6": {"Vzz_1e21_V_per_m2": 2.76, "asymmetry": 0.24}, "C7": {"Vzz_1e21_V_per_m2": 2.96, "asymmetry": 0.22}, "C8": {"Vzz_1e21_V_per_m2": 2.78, "asymmetry": 0.38}, "C9": {"Vzz_1e21_V_per_m2": 2.78, "asymmetry": 0.21}, "C10": {"Vzz_1e21_V_per_m2": 2.62, "asymmetry": 0.1}, "C11": {"Vzz_1e21_V_per_m2": 2.65, "asymmetry": 0.35}, "C12": {"Vzz_1e21_V_per_m2": 2.88, "asymmetry": 0.26}, "C13": {"Vzz_1e21_V_per_m2": 2.33, "asymmetry": 0.94}, "C14": {"Vzz_1e21_V_per_m2": 2.72, "asymmetry": 0.19}, "C15": {"Vzz_1e21_V_per_m2": 1.55, "asymmetry": 0.81}, "C16": {"Vzz_1e21_V_per_m2": 3.09, "asymmetry": 0.23}, "C17": {"Vzz_1e21_V_per_m2": 3.04, "asymmetry": 0.36}, "C18": {"Vzz_1e21_V_per_m2": 3.64, "asymmetry": 0.52}, "C19": {"Vzz_1e21_V_per_m2": 2.36, "asymmetry": 0.95}, "H1": {"Vzz_1e21_V_per_m2": 2.72, "asymmetry": 0.09, "isotope": "2H", "quadrupole_coupling_size_MHz": 0.188, "highest_NQR_line_MHz": 0.146}, "H2": {"Vzz_1e21_V_per_m2": 2.66, "asymmetry": 0.1, "isotope": "2H", "quadrupole_coupling_size_MHz": 0.184, "highest_NQR_line_MHz": 0.142}, "H3": {"Vzz_1e21_V_per_m2": 2.78, "asymmetry": 0.09, "isotope": "2H", "quadrupole_coupling_size_MHz": 0.192, "highest_NQR_line_MHz": 0.148}, "H4": {"Vzz_1e21_V_per_m2": 2.75, "asymmetry": 0.1, "isotope": "2H", "quadrupole_coupling_size_MHz": 0.19, "highest_NQR_line_MHz": 0.147}, "H5": {"Vzz_1e21_V_per_m2": 2.73, "asymmetry": 0.1, "isotope": "2H", "quadrupole_coupling_size_MHz": 0.189, "highest_NQR_line_MHz": 0.146}, "H6": {"Vzz_1e21_V_per_m2": 2.87, "asymmetry": 0.07, "isotope": "2H", "quadrupole_coupling_size_MHz": 0.198, "highest_NQR_line_MHz": 0.152}, "H7": {"Vzz_1e21_V_per_m2": 2.72, "asymmetry": 0.1, "isotope": "2H", "quadrupole_coupling_size_MHz": 0.188, "highest_NQR_line_MHz": 0.146}, "H8": {"Vzz_1e21_V_per_m2": 2.89, "asymmetry": 0.06, "isotope": "2H", "quadrupole_coupling_size_MHz": 0.2, "highest_NQR_line_MHz": 0.153}, "H9": {"Vzz_1e21_V_per_m2": 2.87, "asymmetry": 0.08, "isotope": "2H", "quadrupole_coupling_size_MHz": 0.198, "highest_NQR_line_MHz": 0.153}, "H10": {"Vzz_1e21_V_per_m2": 2.9, "asymmetry": 0.07, "isotope": "2H", "quadrupole_coupling_size_MHz": 0.2, "highest_NQR_line_MHz": 0.154}, "H11": {"Vzz_1e21_V_per_m2": 2.89, "asymmetry": 0.07, "isotope": "2H", "quadrupole_coupling_size_MHz": 0.2, "highest_NQR_line_MHz": 0.153}, "H12": {"Vzz_1e21_V_per_m2": 2.95, "asymmetry": 0.06, "isotope": "2H", "quadrupole_coupling_size_MHz": 0.204, "highest_NQR_line_MHz": 0.156}, "H13": {"Vzz_1e21_V_per_m2": 2.91, "asymmetry": 0.08, "isotope": "2H", "quadrupole_coupling_size_MHz": 0.201, "highest_NQR_line_MHz": 0.155}, "H14": {"Vzz_1e21_V_per_m2": 2.88, "asymmetry": 0.06, "isotope": "2H", "quadrupole_coupling_size_MHz": 0.199, "highest_NQR_line_MHz": 0.152}, "H15": {"Vzz_1e21_V_per_m2": 2.8, "asymmetry": 0.07, "isotope": "2H", "quadrupole_coupling_size_MHz": 0.194, "highest_NQR_line_MHz": 0.149}, "O1": {"Vzz_1e21_V_per_m2": 16.3, "asymmetry": 0.45, "isotope": "17O", "quadrupole_coupling_size_MHz": 10.1, "highest_NQR_line_MHz": 2.92}, "O2": {"Vzz_1e21_V_per_m2": 16.3, "asymmetry": 0.44, "isotope": "17O", "quadrupole_coupling_size_MHz": 10.1, "highest_NQR_line_MHz": 2.92}, "N1": {"Vzz_1e21_V_per_m2": -7.69, "asymmetry": 0.22, "Vzz_axis": "along a", "isotope": "14N", "quadrupole_coupling_size_MHz": 3.8, "highest_NQR_line_MHz": 3.06}, "N2": {"Vzz_1e21_V_per_m2": -7.81, "asymmetry": 0.19, "Vzz_axis": "at 56° to its shortest bond (to C)", "isotope": "14N", "quadrupole_coupling_size_MHz": 3.86, "highest_NQR_line_MHz": 3.08}, "N3": {"Vzz_1e21_V_per_m2": -7.43, "asymmetry": 0.31, "Vzz_axis": "at 57° to its shortest bond (to C)", "isotope": "14N", "quadrupole_coupling_size_MHz": 3.67, "highest_NQR_line_MHz": 3.04}}}, "structure": {"cell": {"a": 8.166, "b": 9.452, "c": 11.195, "alpha": 65.54, "beta": 70.61, "gamma": 88.51}, "sites": [["C", "2i", 0.0313, 0.2239, 0.0139], ["C", "2i", 0.1218, 0.4039, 0.2285], ["C", "2i", 0.1794, 0.8713, 0.369], ["C", "2i", 0.1847, 0.74, 0.3459], ["C", "2i", 0.2258, 1.0088, 0.5013], ["C", "2i", 0.2302, 0.875, 0.4777], ["C", "2i", 0.2439, 0.6058, 0.4299], ["C", "2i", 0.2711, 0.1509, 0.6302], ["C", "2i", 0.278, 0.0144, 0.6059], ["C", "2i", 0.2884, 0.7381, 0.5642], ["C", "2i", 0.2949, 0.6049, 0.5349], ["C", "2i", 0.3224, 0.1553, 0.7331], ["C", "2i", 0.3185, 0.3524, 0.9318], ["C", "2i", 0.3398, 0.8798, 0.6918], ["C", "2i", 0.3409, 0.7431, 0.6702], ["C", "2i", 0.3824, 0.023, 0.8182], ["C", "2i", 0.3906, 0.8892, 0.7984], ["C", "2i", 0.3919, 0.6004, 0.7647], ["C", "2i", 0.4117, 0.5283, 0.1453], ["H", "2i", 0.0335, 0.6882, 0.9548], ["H", "2i", 0.0084, 0.4357, 0.1974], ["H", "2i", 0.0345, 0.8931, 0.911], ["H", "2i", 0.0332, 0.2476, 0.9095], ["H", "2i", 0.0902, 0.3839, 0.3374], ["H", "2i", 0.1382, 0.9763, 0.3037], ["H", "2i", 0.1668, 0.2996, 0.216], ["H", "2i", 0.1471, 0.7385, 0.2621], ["H", "2i", 0.1831, 0.1122, 0.4355], ["H", "2i", 0.2247, 0.2514, 0.5643], ["H", "2i", 0.2511, 0.5027, 0.4098], ["H", "2i", 0.3184, 0.261, 0.7489], ["H", "2i", 0.3427, 0.5018, 0.5956], ["H", "2i", 0.4224, 0.0279, 0.8998], ["H", "2i", 0.4369, 0.7904, 0.8654], ["O", "2i", 0.2064, 0.223, 0.0165], ["O", "2i", 0.2537, 0.5377, 0.1362], ["N", "2i", 0.267, 0.4772, 0.8468], ["N", "2i", 0.4441, 0.396, 0.2368], ["N", "2i", 0.4764, 0.3421, 0.9415]], "relaxed_in": "r²SCAN+rVV10", "starting_structure": "a measured one from the Crystallography Open Database"}, "ground_state": {"method": "r²SCAN+rVV10", "program": "dft", "energy_above_hull_meV_per_atom": 212, "magnetic_order": "none"}, "notes_on_the_results": {"notes": ["By Löwdin's projections, N1's p orbital along the axis of Vzz holds 1.59 electrons, and the two across it 1.20 each on average; N2's p orbital along the axis of Vzz holds 1.59 electrons, and the two across it 1.19 each on average; N3's p orbital along the axis of Vzz holds 1.58 electrons, and the two across it 1.19 each on average. These counts move charge from anions to cations, so they compare only between sites with like neighbours, and to about 0.03 electron. In our tests such counts followed large changes of a gradient, but not always those of about 10%.", "Where the asymmetry is near 1, Vzz's sign and axis say little.", "The remaining notes are on the crystal's structure and ground state.", "Its volume ends 7% smaller than in the measured structure from which it began. The calculation leaves out thermal and zero-point expansion."]}, "run_times": {"this_property": ["r²SCAN+rVV10 single point with electric field gradients (78 atoms, 64 k-points): 40 s on 16 vCPUs (Intel Xeon).", "r²SCAN+rVV10 single point (78 atoms, 64 k-points): 1.7 min on 16 vCPUs (Intel Xeon).", "Together these used 38 vCPU-minutes."]}}